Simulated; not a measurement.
{"step": "Me-amd* + H2O2* → HMe-amd* + OOH*", "abbreviations": {"HMe-amd": "N,N'-dimethylacetamidine, C4H10N2", "Me-amd": "N,N'-dimethylacetamidinate, C4H9N2"}, "face": "Rh(111)", "about": "Part of a network of reactions for the thermal atomic layer deposition of Rh on itself. The slab was cut from the crystal at rev-vdW-DF2's lattice (a = 3.811 Å), and is 6.6 Å thick, with its lowest 50% of atoms held. In rev-vdW-DF2's tests of this slab with Cl, CO and an adatom, a finer k-mesh than the energies' moved an energy of adsorption by up to 0.01 eV (0.6%), a wider cell (where the site was the same) by 0.04 eV (2.1%), and more held layers by 0.06 eV (3.0%), where the percentages are of those energies' mean size. The clean slab has no moment in rev-vdW-DF2, but r²SCAN+rVV10 has a magnetic state that is 3 meV an atom lower, which isn't used.", "method": "Plane-wave PAW DFT in our DFT code. rev-vdW-DF2 made the structures and vibrations, from starts that learned potentials proposed, and r²SCAN+rVV10, optB88-vdW and RPBE are single points on those structures. optB88-vdW is close kin to rev-vdW-DF2, so their agreement shows little, and RPBE has no dispersion, so it binds large fragments too weakly. A star marks what is adsorbed. Each fragment is alone in its cell on a clean face, where a film that grows is crowded and rough. Energies are electronic, with no zero-point energy unless they say so. The slab is Rh64, with its lowest 32 atoms held, in a cell of 1.01 nm² by 25 Å, with a dipole correction. Its k-mesh is 2×2 shifted for structures and 3×3 shifted for energies, which are extrapolated from a Gaussian smearing of 0.2 eV. Each energy had a search for lower electronic states. rev-vdW-DF2's also tested for a magnet, and the other methods have spin only where it found one. Wavenumbers are with the slab held still, so by the reduced mass the stretch of a bond to one of its atoms is too low, by up to about half where that atom is much the lighter. Reactants and products are each at their lowest found, and apart, from runs that aren't among those timed here. Atoms count as bonded within 1.22 times the sum of their covalent radii plus 0.1 Å, and hollows of different stacking aren't told apart.", "search": "The learned potential PET-MAD began 18 scans and 40 guesses with the bonds half made, and refined the lowest, which it also tried at 24 other places. Another learned potential climbed from 32 copies of the lowest tops. DFT tried 3 of the lowest paths, and a lower one may exist. Moves between sites and conformers are taken to be faster than the step. One calculator jumped between all these structures, which is the likely cause of any warning on its trajectory's energy.", "known_errors": ["Against 15 barriers of small molecules on Ru, Rh, Ir and NiAl, derived from measurements (three are those of functionals that match molecular beams, one of them RPBE), the mean absolute error was 0.41 eV (46% of the mean size) in rev-vdW-DF2, 0.50 (55%) in r²SCAN+rVV10, 0.35 (39%) in optB88-vdW and 0.16 (18%) in RPBE. On average rev-vdW-DF2 put the 7 from the gas 0.56 eV (77%) too low, the 5 splittings on the surface 0.29 eV (31%) too low and the 3 recombinations 0.28 eV (22%) too high. In rev-vdW-DF2, 29 differences between them of over 0.2 eV (0.87 on average) were 58% off, and 86% had the right sign. So rev-vdW-DF2 missed our pass mark (0.2 eV and 25%, with differences under 50% off and 85% right in sign). RPBE met it. Trends between faces are barely tested. No measured case had a halogen, a precursor or a large ligand, or was on Mo or a silicide.", "A random 162 steps were searched again on PET-MAD alone, about three times as hard and from another seed. In rev-vdW-DF2 its top was over 0.1 eV lower (about 14% of a typical barrier) in 24, and that much higher in 11. Only 10 of the lower ones were converged saddles that lead to the products, and those were at most 0.5 eV lower.", "As a test of the program alone, VASP made r²SCAN+rVV10 single points on the same structures for 1099 steps of smaller fragments without spin. Its barriers differed from our DFT code's by a mean 0.004 eV (0.6% of their mean size), and by at most 0.03."], "outcome": "The top is a saddle that was converged on DFT's forces, with a negative curvature along its mode. DFT relaxations from its two sides gave the structures before and after it. Those could stop at 0.05 eV/Å, so either may be a shelf and no true minimum.", "top_above_the_reactants_eV": {"rev-vdW-DF2": -0.02, "r²SCAN+rVV10": -0.03, "optB88-vdW": -0.03, "RPBE": 0.24, "range": "0.27 eV, of values near zero (0.01 eV without RPBE)"}, "reaction_energy_eV": {"rev-vdW-DF2": -0.21, "r²SCAN+rVV10": -0.18, "optB88-vdW": -0.17, "RPBE": 0.26, "range": "0.47 eV, 229% of their mean size (0.04 eV without RPBE)", "signs": "differ, but only by RPBE's"}, "rates": {"about": "By transition-state theory, at kT/h over the highest in free energy of the top and the two sides, with no tunnelling, diffusion or count of equivalent paths. Where two fragments meet, a constant is per site, and is to be multiplied by both coverages. The adsorbate's atoms vibrate harmonically on a rigid slab, with imaginary modes and those under 50 cm⁻¹ raised to that, which understates the entropy of what is loosely bound.", "°C": [200, 300, 400], "forward": {"rev-vdW-DF2_zero_point_change_to_the_top_eV": -0.09, "rev-vdW-DF2_prefactor_over_the_top_at_300_°C_per_s": "3.6e+11", "log10_rate_constant_per_s": {"rev-vdW-DF2": [12.7, 12.5, 12.4], "r²SCAN+rVV10": [12.8, 12.5, 12.4], "optB88-vdW": [12.8, 12.6, 12.4], "RPBE": [9.2, 9.7, 10.1], "range": [3.6, 2.9, 2.3], "range_without_RPBE": [0.1, 0.1, 0.0]}}, "backward": {"rev-vdW-DF2_zero_point_change_to_the_top_eV": -0.07, "rev-vdW-DF2_prefactor_over_the_top_at_300_°C_per_s": "6.9e+12", "log10_rate_constant_per_s": {"rev-vdW-DF2": [11.5, 11.8, 11.9], "r²SCAN+rVV10": [12.0, 12.1, 12.2], "optB88-vdW": [12.1, 12.2, 12.3], "RPBE": [13.0, 13.1, 13.1], "range": [1.5, 1.3, 1.2], "range_without_RPBE": [0.6, 0.4, 0.4]}}}, "in_rev-vdW-DF2": {"apart": {"Me-amd*": "N to 1 Rh (×2)", "H2O2*": "O to 1 Rh", "HMe-amd*": "N to 2 Rh; C to 1 Rh; N to 1 Rh", "OOH*": "O to 3 Rh"}, "along_the_path": {"before": {"eV_against_the_top_on_the_structures_mesh": -0.08, "parting_O18–H19_Å": 1.02, "forming_N11–H19_Å": 1.72, "bonded": "N to 1 Rh (×2); O to 1 Rh"}, "top": {"eV_against_the_top_on_the_structures_mesh": 0.0, "parting_O18–H19_Å": 1.21, "forming_N11–H19_Å": 1.3, "bonded": "N to 1 Rh (×2); O to 1 Rh"}, "after": {"eV_against_the_top_on_the_structures_mesh": -2.53, "parting_O18–H19_Å": 2.06, "forming_N11–H19_Å": 1.04, "bonded": "N to 1 Rh (×2); O to 1 Rh; O to 3 Rh"}}, "at_the_top": {"bonds_to_the_slab_Å": {"N5–Rh(s)": [2.06], "N11–Rh(s)": [2.15], "O18–Rh(s)": [2.07]}, "own_bonds_Å": {"C1–N5": 1.46, "N5–C6": 1.31, "C6–C7": 1.5, "C6–N11": 1.39, "N11–C12": 1.47, "O16–O18": 1.5, "N11–H19": 1.3, "O18–H19": 1.21}, "bader_charge_e": -0.31, "bader_charges_e": {"C1": 0.32, "N5": -1.06, "C6": 0.97, "C7": 0.02, "N11": -1.04, "C12": 0.3, "O16": -0.58, "O18": -0.55}, "work_function_eV": {"clean": 5.43, "with_it": 4.13}, "d_band_centre_of_the_bonded_atoms_when_clean_eV": -1.77, "largest_move_of_a_slab_atom_Å": 0.12, "wavenumbers_cm-1": "803i 44 66 77 99 106 141 147 161 190 201 214 229 257 274 307 352 385 418 497 521 568 627 691 802 957 998 1015 1067 1080 1098 1119 1131 1263 1282 1339 1355 1368 1394 1399 1415 1419 1433 1438 1455 1533 1558 2872 2906 2942 2948 2976 2986 2986 3019 3064 3439", "structure_Å": "C1 0.00 0.00 2.86; H2 -0.22 -0.03 3.93; H3 -0.13 -1.02 2.45; H4 1.06 0.29 2.70; N5 -0.91 0.89 2.14; C6 -1.35 1.97 2.75; C7 -0.72 2.48 4.02; H8 0.30 2.10 4.13; H9 -0.69 3.57 4.00; H10 -1.31 2.18 4.90; N11 -2.46 2.62 2.23; C12 -2.97 3.78 2.98; H13 -2.31 4.65 2.88; H14 -3.12 3.54 4.04; H15 -3.95 4.05 2.54; O16 -3.70 -0.26 2.99; H17 -4.10 -1.04 2.53; O18 -4.20 0.82 2.08; H19 -3.37 1.69 2.21; Rh(s) -1.15 0.55 0.12; Rh(s) -2.49 2.89 0.09; Rh(s) -3.91 0.53 0.05"}}, "notes": ["Past the top further bonds part, to give HMe-amd* + OH* + O*, so the path doesn't end at the equation's products, and any backward rate follows only from detailed balance."], "run_times": ["a search for a fragment's poses with the learned potential PET-MAD (79 atoms): 257 s on 16 vCPUs (AMD EPYC).", "a search for a step's saddles with the learned potential PET-MAD (83 atoms): 2,848 s on 16 vCPUs (Intel Xeon).", "rev-vdW-DF2 search for a saddle and its ends in our DFT code, with the learned potential PET-MAD choosing the steps (83 atoms): 2,681 s on 16 vCPUs (Intel Xeon).", "rev-vdW-DF2 relaxation of a slab in our DFT code (64 atoms): 27 s on 16 vCPUs (AMD EPYC).", "rev-vdW-DF2 single point on a slab in our DFT code, with a search for lower electronic states, 3 runs (64 to 83 atoms): 18 to 295 s each on 16 vCPUs (AMD EPYC).", "r²SCAN+rVV10 single point on a slab in our DFT code, with a search for lower electronic states, 2 runs (64 to 83 atoms): 101 to 151 s each on 16 vCPUs (AMD EPYC).", "optB88-vdW single point on a slab in our DFT code, with a search for lower electronic states, 2 runs (64 to 83 atoms): 40 to 125 s each on 16 vCPUs (AMD EPYC).", "RPBE single point on a slab in our DFT code, with a search for lower electronic states, 2 runs (64 to 83 atoms): 29 to 46 s each on 16 vCPUs (AMD EPYC).", "searches for saddles and their ends with a learned potential, and not DFT (83 atoms): 28 s on one shared H100.", "rev-vdW-DF2 force constants of an adsorbate by finite differences in our DFT code, 4 runs (83 atoms): 426 to 1,522 s each on 16 vCPUs (AMD EPYC, Intel Xeon)."]}